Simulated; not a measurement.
{"formula": "TlCeP2Se6", "space_group": "P2_1/c", "property": "orbital make-up of the electronic states", "method": {"name": "r²SCAN+rVV10, with Löwdin's projections of the states", "program": "our DFT code", "known_error": "In our tests on 61 crystals, our DFT code and VASP agreed within 0.05 eV on a centre and 1 point on a share nine times in ten, but another choice of orbitals often changes a share by 10 to 60% of itself, and typically moves a centre by 0.1 eV, or by 0.3 for an early metal's d and 0.7 for a metal's p."}, "notes": ["Our DFT code projects the states on free atoms' orbitals, made orthogonal by Löwdin's method, and our own script averages over energy, so counts and shares are approximate.", "A shell's centre is the mean energy of the middle 80% of its filled states, over all its element's atoms, and its marks are the means around their 10% and 90% points. Its count includes its share of the bonds, so a formally empty shell has one too.", "Energies are from the valence-band top, and states are counted down to −12 eV, or −17 for Tl 6s, Tl 6p, Ce 5d, P 3p and Se 4p. A shell may have gaps between its marks, so its centre is a mean and needn't be a level. Weight in a distant band can pull a mark far out, and the centre too.", "The shares of the highest filled and the lowest empty state are means over any states that are degenerate with them. Those within 0.3 eV can differ, since a flatter band nearby can outweigh that state.", "The rest of the states lies in shells that aren't named, such as most elements' outer s, or in no orbital, as between the atoms. Most metals' empty p shells aren't projected on, so their neighbours' counts and shares take in part of that weight.", "The d shell of Ce is wide enough to take in part of the neighbours' states, so its weight in the filled states can be too high.", "These states are calculated without spin–orbit coupling, which would split Ce 4f, Se 4p and Tl 6p.", "The remaining notes are on the crystal's structure and ground state.", "r²SCAN leaves the 4f electron of trivalent Ce at the Fermi level, which can make an insulator a metal. A partly filled 4f shell has several states in r²SCAN, and a calculation can end in one that is up to 0.1 eV per atom above the lowest.", "r²SCAN+rVV10 can choose the wrong magnetic order, or give one to a crystal that really has none."], "caution": "The crystal's structure or ground state is in some doubt; see the notes after the results.", "structure": {"cell": {"a": 12.311, "b": 7.741, "c": 11.869, "beta": 109.85}, "sites": [["Tl", "4e", 0.1291, 0.0918, 0.3754], ["Ce", "4e", 0.3481, 0.605, 0.5944], ["P", "4e", 0.2056, 0.6184, 0.2662], ["P", "4e", 0.3213, 0.0982, 0.7541], ["Se", "4e", 0.1041, 0.5179, 0.3687], ["Se", "4e", 0.1237, 0.7109, 0.0826], ["Se", "4e", 0.2094, 0.209, 0.1377], ["Se", "4e", 0.3273, 0.6847, 0.8657], ["Se", "4e", 0.4078, 0.1936, 0.9372], ["Se", "4e", 0.4472, 0.5255, 0.1842]], "relaxed_in": "r²SCAN+rVV10", "starting_structure": "a calculated one from the Materials Project"}, "values": {"filled_shells": {"Tl 6s": {"electrons_per_atom": 2.0, "centre_eV": -4.34, "lower_mark_eV": -6.0, "upper_mark_eV": -0.9}, "Tl 6p": {"electrons_per_atom": 0.9, "centre_eV": null, "lower_mark_eV": null, "upper_mark_eV": -1.4}, "Ce 5d": {"electrons_per_atom": 1.7, "centre_eV": null, "lower_mark_eV": null, "upper_mark_eV": -1.3}, "Ce 4f": {"electrons_per_atom": 1.2, "centre_eV": -0.15, "lower_mark_eV": -1.6, "upper_mark_eV": 0.0}, "P 3p": {"electrons_per_atom": 3.0, "centre_eV": null, "lower_mark_eV": null, "upper_mark_eV": -3.1}, "Se 4p": {"electrons_per_atom": 4.4, "centre_eV": -2.72, "lower_mark_eV": -6.1, "upper_mark_eV": -1.0}}, "shares_within_0.3_eV_of_the_valence_band_top_percent": {"Ce 4f": 97, "Se 4p": 2}, "shares_within_0.3_eV_of_the_conduction_band_bottom_percent": {"Ce 4f": 96, "Se 4p": 2, "Ce 5d": 1, "the rest": 1}, "shares_of_the_highest_filled_state_percent": {"Ce 4f": 97, "Se 4p": 2}, "shares_of_the_lowest_empty_state_percent": {"Ce 4f": 93, "Se 4p": 3, "Ce 5d": 1, "P 3p": 1, "the rest": 2}, "other_spins_edge_below_the_valence_band_top_eV": 0.41, "other_spins_edge_above_the_conduction_band_bottom_eV": 0.6, "top_and_bottom_have_opposite_spins": false}, "ground_state": {"method": "r²SCAN+rVV10", "program": "our DFT code", "energy_above_hull_meV_per_atom": 0, "magnetic_order": "ferromagnetic"}, "notes_on_the_results": {"notes": ["Part of Tl 6p lies far down, among the s bands, which pull its lower mark down to −14.0 eV, and can pull its centre too, which comes out at −4.26 eV, so neither is given as a value.", "Part of Ce 5d lies far down, among the s bands, which pull its lower mark down to −11.5 eV, and can pull its centre too, which comes out at −3.39 eV, so neither is given as a value.", "Part of P 3p lies far down, among the s bands, which pull its lower mark down to −13.4 eV, and can pull its centre too, which comes out at −6.88 eV, so neither is given as a value.", "The remaining notes are on the crystal's structure and ground state.", "Beside the open 4f shell of trivalent Ce, the gap in r²SCAN+rVV10 usually opens at the 4f levels, and one of this size was typically a third of HSE06's in our tests."]}, "run_times": {"this_property": ["Our DFT code, r²SCAN+rVV10 single point with density of states (40 atoms, 36 k-points, 175-point k-mesh for the density of states, spin-polarised): 33 min on 32 vCPUs (Intel Xeon)."]}}